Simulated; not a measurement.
{"material": "amorphous Nd₀.₈Hf₀.₂O₁.₁₆N₀.₂₉ on Ge", "family": "amorphous insulators on silicon, germanium and other cubic channels", "design": {"channel": "Ge", "host": "Nd", "guest": "Hf", "share": 0.2, "nitrogen": 0.2}, "what": "band alignment of amorphous Nd₀.₈Hf₀.₂O₁.₁₆N₀.₂₉ and Ge(001), as the mean of 10 stacks", "method": "A stack is periodic, with two abrupt interfaces on Ge(001), and has no native oxide, interlayer, hydrogen or fixed charge. The insulator has just enough extra anions to take the electrons of the faces' cut bonds. The insulator was melted and quenched between the faces by the learned potential PET-MAD, with every mass set to 25 u, under restraints that keep the channel whole, its back bonds free of anions, the anions apart and the film unpolarised. Then r²SCAN relaxed it for up to about eight steps at one k-point, with the channel's inner planes held, and lined up the two sides by the potentials at their atoms. The insulator's edges are medians over 6 cells of the glass alone, which PET-MAD quenched and r²SCAN relaxed. They are from PBE0 with 1/ε∞ of exact exchange, in one snapshot of PET-MAD's zero-point and 300 K vibrations. The channel's edges are HSE06's at r²SCAN's lattice, with the valence edge raised as spin–orbit coupling raises r²SCAN's. The code is our DFT code, but for the channel's lattice and spin–orbit shift and the glass's ε∞, which are VASP's. The optical permittivity is from r²SCAN in VASP.", "check_against_measurements": {"summary": "This method failed its check, against internal photoemission from one group on 12 channels and photoemission from seven groups on silicon. Between channels, a change in the insulator's conduction edge over the channel's valence edge was 0.68 eV off (root mean square), where 0.5 was allowed and predicting no change gives 0.70. A change of insulator was 0.69 eV off for electrons, against 0.64, and 0.87 for holes, against 0.92. Without silica, both were about twice as far off as predicting no change. Against internal photoemission, the conduction edges of insulators other than silica lay 0.5 eV too low on silicon, on average, and 0.5 eV too high on germanium. Barriers for holes were 0.7 eV too high on average, and Al₂O₃'s and HfO₂'s on silicon 0.9 to 2.3 eV too high. Nine of the alloy channels weren't compared, SiGe among them. The channel's gap, which the barrier for electrons subtracts, is unchecked, as are the density, the permittivity and the bonds.", "properties": {}}, "known_limit": "Where our DFT code holds a lanthanide's 4f shell in the core, it uses pslibrary's PAW files with an added f projector. That projector was set by agreement with VASP, so a repeat in VASP isn't wholly independent.", "caveats": ["The potential feels no long-range field, and it sets where the ions near the interface end up, and so the interface's dipole. Melting eight pairs again in r²SCAN moved their mean barriers by up to 0.7 eV, and the standard errors leave that out.", "A stack has a gap if r²SCAN gives it over 0.3 eV at its one k-point. The others are averaged in, and the mean is unsound if they are the majority.", "The learned potential treated Nd as La. DFT has Nd with its 4f shell in the core, so the edges leave out any 4f levels.", "By our own rule, a cell is partly crystallised if its cations' strongest Bragg peak is over half a perfect crystal's. Glassy ones have 0.15 to 0.4 of it, and some lie between.", "The hybrid's gaps of these glasses can miss those of real films by about 2 eV either way. Silica's is 9.9 eV against a measured 8.9 (Afanas'ev and Stesmans, 2000)."], "percent_of_stacks_with_a_gap": 30.0, "channel_gap_ev": 0.618, "values": {"electron_barrier_ev": null, "hole_barrier_ev": null, "insulator_gap_ev": 3.749, "density_g_cm3": 6.888, "optical_permittivity": 4.564}, "standard_errors_of_sampling": {"electron_barrier_ev": 0.137, "hole_barrier_ev": 0.138, "insulator_gap_ev": 0.058, "density_g_cm3": 0.072, "optical_permittivity": 0.045}, "standard_deviation_between_stacks_ev": 0.388, "with_the_glass_edges_from": {"r2scan": {"electron_barrier_ev": null, "hole_barrier_ev": null}, "hse06": {"electron_barrier_ev": null, "hole_barrier_ev": null}, "dielectric_dependent_pbe0_at_rest": {"electron_barrier_ev": null, "hole_barrier_ev": null}}, "partly_crystallised_but_counted_with_the_rest": {"stacks": "0 of 10", "cells_of_the_glass": "1 of 6"}, "definitions": "The barrier for holes is the channel's valence edge less the insulator's, and that for electrons is the insulator's conduction edge less the channel's. By our own rule, the glass's valence edge passes over one filled level for every 20 anions, which in oxides usually puts it 0.2 to 0.7 eV under the highest, and with nitrogen can put it further. Its conduction edge passes over up to as many empty levels that are spread over fewer than ten atoms.", "notes_on_the_results": {"why_null": "Most of this design's stacks have no gap, so charge can cross their interfaces and pin the line-up. The mean barriers are left null, as are those of each stack with no gap."}, "run_times": ["r²SCAN and HSE06 on the channel's crystal in our DFT code (8 atoms): 44 s on 16 vCPUs (Intel Xeon).", "melt, quench and vibrations of the glass with PET-MAD, 6 runs (98 atoms): 1,474 to 2,121 s each on 4 vCPUs (AMD EPYC).", "r²SCAN relaxation of the glass in our DFT code, 6 runs (98 atoms): 288 to 1,120 s each on 16 vCPUs (AMD EPYC, Intel Xeon).", "levels of the glass in our DFT code, once with HSE06 and twice with dielectric-dependent PBE0, 6 runs (98 atoms): 275 to 828 s each on 16 vCPUs (AMD EPYC, Intel Xeon).", "melt and quench of the insulator on the channel with PET-MAD, 10 runs (223 atoms): 652 to 1,247 s each on 16 vCPUs (AMD EPYC, Intel Xeon).", "r²SCAN relaxation of the stack in our DFT code, 10 runs (223 atoms): 467 to 997 s each on 16 vCPUs (AMD EPYC, Intel Xeon)."]}